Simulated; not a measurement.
{"formula": "YPd9Au2", "space_group": "P4/mmm", "property": "Bader charges", "method": {"name": "r²SCAN, with Bader's analysis of the density", "program": "our DFT code", "known_error": "In our tests on over 100 crystals, our DFT code's and VASP's mean charges of an element differed by 0.01 e in the median, and by about 0.3 e at most, in perchlorates, where our DFT code's match a calculation with all the electrons."}, "notes": ["Sites are numbered by element in the order of the structure's list, and are given only where an element's atoms differ by 0.05 e or more.", "A Bader charge is not an oxidation state: in a salt it's usually smaller, and in an alloy it also counts how the atoms share the space.", "Our own script averages the atoms' charges, and gives any maximum of the density on a bond between two like atoms of a non-metal or metalloid to those atoms.", "Electrons between the atoms, as in an electride, count as an atom's unless the density has a maximum there.", "The values leave out spin–orbit coupling."], "values": {"mean_charges_e": {"Y": 1.74, "Pd": -0.16, "Au": -0.16}, "charges_of_unlike_sites_e": {"Pd1": -0.54, "Pd2": 0.05, "Pd3": 0.03, "Pd4": -0.26}, "mean_basin_volumes_Å3": {"Y": 12.9, "Pd": 16.2, "Au": 17.4}}, "structure": {"cell": {"a": 4.01, "c": 12.007}, "sites": [["Y", "1a", 0, 0, 0], ["Pd", "1c", 0.5, 0.5, 0], ["Pd", "2e", 0, 0.5, 0.5], ["Pd", "2h", 0.5, 0.5, 0.3359], ["Pd", "4i", 0, 0.5, 0.1732], ["Au", "2g", 0, 0, 0.3386]], "relaxed_in": "r²SCAN", "starting_structure": "a calculated one from the Alexandria database"}, "ground_state": {"method": "r²SCAN", "program": "our DFT code", "energy_above_hull_meV_per_atom": 18, "magnetic_order": "none"}, "run_times": {"this_property": ["Our DFT code, r²SCAN single point with Bader charges (12 atoms, 432 k-points): 34 s on 4 vCPUs (AMD EPYC)."]}}